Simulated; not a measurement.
{"formula": "Pt2MnIn", "space_group": "I4/mmm", "property": "optical response and colour of a metal", "method": {"name": "r²SCAN", "program": "dft", "known_error": "In our tests on 21 metals, its reflectance near 633 nm missed the measured one by 4 percentage points in the median, but by 19 to 28 in copper, TiN and AuAl₂, and in an earlier test by 38 in VN."}, "notes": ["The spectrum is that of independent particles, without local fields or spin–orbit coupling. The free electrons' damping isn't calculated, but taken as 0.1 eV. The transitions between bands are smeared by 0.1 eV, and their lifetimes, which would smooth peaks and dips, are left out.", "A reflectance is a flat surface's at normal incidence, and the colour is that of its mirror reflection in daylight. They and ε are means over polarisations. The film is free-standing and has that mean ε, and the sunlight is AM1.5G. The sphere is far smaller than the wavelength, and a value for a range is a mean over photon energy.", "These are the figures of the magnetic order that is given, and can change much with that order. The plasma energy and colour can be far off if the moments are false.", "The lowest plasmon is taken as the first energy at which ε₁ rises through zero with an ε₂ under 2, or under 5 if that zero is sharp.", "The remaining notes are on the crystal's structure and ground state.", "r²SCAN can give a metal moments that are too large, or that the real one lacks, and can choose the wrong order."], "structure": {"cell": {"a": 4.126, "c": 7.572}, "sites": [["Pt", "4d", 0, 0.5, 0.25], ["Mn", "2a", 0, 0, 0], ["In", "2b", 0, 0, 0.5]], "relaxed_in": "r²SCAN", "starting_structure": "a calculated one from the Alexandria database"}, "values": {"unscreened_plasma_energy_of_free_electrons_eV": 6.02, "least_unscreened_plasma_energy_over_polarisations_eV": 4.8, "polarisation_of_plasmon_and_onset": "along c", "lowest_plasmon_eV": null, "interband_onset_eV": null, "reflectance_percent": {"450 nm": 48, "550 nm": 51, "633 nm": 54, "650 nm": 55}, "permittivity_at_633_nm": {"ε1": -0.53, "ε2": 17}, "interband_ε2": {"0.5 eV": 17, "0.75 eV": 21, "1 eV": 22, "1.25 eV": 19, "1.5 eV": 18, "2 eV": 16, "3 eV": 14, "5 eV": 7.8}, "plasmonic_quality_−ε1/ε2_at_633_nm": 0.03, "colour_CIELAB": {"L*": 77, "a*": 2, "b*": 3, "C*": 4}, "sunlight_absorbed_by_an_opaque_piece_percent": 41, "daylight_through_a_10_nm_film_percent": 28, "width_of_hyperbolic_range_eV": 0.0, "absorption_of_a_small_sphere_in_water_um2_per_um3": {"400 to 700 nm": 17, "700 to 1350 nm": 5.6}, "mean_interband_ε2_from_800_to_2500_nm": 20}, "ground_state": {"method": "r²SCAN", "program": "dft", "energy_above_hull_meV_per_atom": 58, "magnetic_order": "ferromagnetic"}, "notes_on_the_results": {"notes": ["The free electrons' plasma energy is 6.02 eV (4.8 across c and 7.9 along c). The plasmon is given for light polarised along c, where the crystal conducts best. That polarisation's ε₁ first rises through zero at 3.86 eV, but with an ε₂ of 7.7 that is too damped to count as a plasmon. That polarisation has no plasmon up to 24 eV.", "Up to 8 eV, the mean ε₂ of the transitions between bands has a local peak of 22 at 0.9 eV. For light polarised along c, the ε₂ of the transitions between bands is already over 1 at 0.3 eV, the lowest energy that is looked at, so no onset is given.", "At 633 nm, by axis, ε is 3.3 + 19i across c and −8.2 + 12i along c. Depending on the polarisation, it reflects 50% across c and 63% along c, a contrast of 12 points by the unrounded values.", "The absorption of a small sphere of it in water has no strong, clear peak between 0.5 and 5 eV, but rises to 62 μm² per μm³ by 5 eV. The sphere's plasmon needs ε₁ near −3.5 and a small ε₂.", "From 1.21 eV to 2.95 eV, ε₁ is negative for one polarisation and positive for another, and that is the widest of several such stretches. But to count as hyperbolic it has to be larger in size than ε₂ in both, and no such range is 0.05 eV wide. Within that stretch it comes nearest at 1.99 eV, where ε is 3.3 + 19i across c and −7.8 + 12i along c."]}, "run_times": {"this_property": ["r²SCAN single point with independent-particle optics (4 atoms, 3,456 k-points, 72 bands, k·p interpolation between the k-points, spin-polarised): 2.1 min on 4 vCPUs (AMD EPYC)."]}}